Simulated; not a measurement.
{"property": "adsorption energy", "adsorbate": "HCHO", "adsorbate_name": "formaldehyde", "adsorbate_formula": "CH2O", "surface": "α-cristobalite SiO₂(101) with 4.9 single silanols per nm²", "series": ["Adsorption of aldehydes and ketones on α-cristobalite SiO₂(101) with 4.9 single silanols per nm², changing the groups on the carbonyl", "Adsorption of HCHO on hydroxylated crystalline oxides, changing the oxide", "Adsorption of HCHO on hydroxylated SiO₂, changing its form and face", "Adsorption of HCHO on the metals, nitrides and oxides that meet in selective deposition, changing the surface"], "definition": "The energy of the slab with one adsorbate, less those of the relaxed clean slab and the free adsorbate, so that a negative one means binding. It has no zero-point, thermal or spin–orbit term.", "method": "Plane-wave PAW DFT, with a dipole correction and Gaussian smearing of 0.01 eV, extrapolated to none. r²SCAN+rVV10 relaxed the slabs at a cutoff of 570 eV with the Γ point. rev-vdW-DF2, RPBE-D3, HSE06-D3 and ωB97M-V are self-consistent single points on those structures, at 510 eV (570 for ωB97M-V). D3 is the dftd3 library's, with zero damping for RPBE and Becke–Johnson damping for HSE06. The free adsorbate is in a box, at Γ. The DFT code's cutoffs are the middle of a smooth edge, and its single points have its search for lower electronic states. The slab's runs have no spin, and that with the adsorbate was tested for a magnetic state.", "slab": "The slab was cut from the bulk crystal, with two sheets of tetrahedra. Its lowest layers are held at the bulk's places, and their cut bonds are capped with H. Its top was annealed with the learned potential PET-MAD-S 1.6, and r²SCAN+rVV10 then chose among several forms. Its cell has 64 O, 32 Si and 16 H, and one adsorbate on one side, which is 0.61 per nm².", "search": "The learned potential PET-MAD with D3 proposed poses from 80 starts and 48 further moves, and a second search proposed other sites for a product. DFT took a few steps in 13 trials, and went on to relax 6. The search was for the whole molecule, and didn't look for its reactions, whose products may lie much lower. Starts were put in contact, so a barrier may lie between the gas and a structure here.", "known_errors": "Against 14 measured energies of small molecules on hydroxylated silica, r²SCAN+rVV10 failed our check. It missed them by 0.51 eV on average (95% of their mean), mostly binding too strongly, and changes between like cases by 0.30 eV (326%). The other methods' errors in the energies were 83% in rev-vdW-DF2, 78% in RPBE-D3, 101% in HSE06-D3 and 93% in ωB97M-V. All but one of those cases set a powder against the best site of a small patch of glass, which has deep hollows and strained Si. They leave out additions across a Si–O bond, by a rule made after the first results. On quartz, the one crystal, r²SCAN+rVV10's error was 5%. In 76 adsorptions of molecules on silicon and, less often, its oxide and nitride, mostly weak ones, the mean differences from our values corrected to CCSD(T) were 8% (0.05 eV) for r²SCAN+rVV10, 10% for rev-vdW-DF2, 12% for ωB97M-V, 15% for RPBE-D3 and 17% for HSE06-D3. In 70 random cases, two searches that were at least as thorough as this one differed by over 0.05 eV in five (by up to 1.2 eV, or about 50%), and in a sixth only one of them found a minimum with the molecule whole. So a lower structure is missed in a few per cent or more. In 25 cases, 1.3 to 2 times the area moved the energy by 0.02 eV on average (1%), and 0.19 at most. In 27 cases on nine crystalline faces, a slab half as thick again moved it by 0.01 eV on average (1%) and 0.08 at most, but on rutile TiO₂(110) the thickness moved it by up to 0.3 eV (12%).", "adsorption_energy_eV": {"r²SCAN+rVV10": -0.58, "rev-vdW-DF2": -0.52, "RPBE-D3": -0.44, "HSE06-D3": -0.57, "ωB97M-V": -0.54}, "agreement": "The 5 functionals agree on the sign. They span 0.14 eV, or 24% of r²SCAN+rVV10's value.", "lower_product_from_another_start": {"about": "So in r²SCAN+rVV10 the whole adsorbate is at best metastable. The barrier to this wasn't calculated and may be high, and other products may lie lower.", "binding": "It has become CH3O2 (with OH from the slab, bonded to the surface's Si). Within the slab 1 Si–O bond opened.", "energy_from_the_same_zero_eV": {"r²SCAN+rVV10": -1.06, "rev-vdW-DF2": -0.94, "RPBE-D3": -0.71, "HSE06-D3": -1.1, "ωB97M-V": -0.97}}, "log10_of_the_desorption_rate_per_s": {"about": "Only an estimate, which takes the binding energy for the barrier. Its prefactor of 1e15 per second is assumed, and could be off by two or three powers of ten. Each 0.1 eV of error in the energy is about another, and r²SCAN+rVV10 mostly binds too strongly, so the true rate is probably higher, and may lie outside the range. A reaction may come first.", "150 °C": {"r²SCAN+rVV10": 8, "range_over_the_functionals": [8, 10]}, "300 °C": {"r²SCAN+rVV10": 10, "range_over_the_functionals": [10, 11]}}, "in_r²SCAN+rVV10": {"geometry": {"about": "A bond here is a distance within 0.4 Å of the sum of two covalent radii, or 0.3 Å with H.", "binding": "No atom of it is within bonding distance of the surface. It accepts 2 hydrogen bonds.", "hydrogen_bonds_ang": [{"surface O–H···O": 1.78}, {"surface O–H···O": 1.92}], "height_of_its_lowest_O_over_the_outermost_O_ang": 1.21, "its_most_changed_bonds_free_and_adsorbed_ang": {"C–O": [[1.198, 1.211]], "C–H": [[1.109, 1.099], [1.109, 1.103]]}, "largest_move_in_the_slab_but_for_H_ang": {"O": 0.47}, "shortest_distance_to_its_periodic_images_ang": 11.03}, "parts_of_the_energy_eV": {"straining_the_slab": 0.23, "straining_the_adsorbate": 0.01, "joining_the_two_in_those_shapes": -0.82}, "rVV10's_term_within_the_whole_eV": -0.11, "bader_charges_e": {"net_on_the_adsorbate's_atoms": 0.02, "at_its_closest_bonds_before_and_after": {"surface H (which had bonds to 1 O)": [0.62, 0.65], "adsorbate O (which had bonds to 1 C)": [-1.14, -1.2]}}, "dipole_of_the_free_adsorbate_debye": 2.3, "shift_of_the_vacuum_level_on_adsorption_eV": -0.26, "vibrations": {"about": "Harmonic and unscaled. The slab is fixed. Modes against the surface are rough, and those under 100 cm⁻¹ aren't listed.", "free_per_cm": [2906, 2856, 1813, 1530, 1265, 1194], "adsorbed_per_cm": [3034, 2940, 1760, 1522, 1263, 1199, 387, 197, 179, 131, 101], "change_of_zero_point_energy_on_adsorption_eV": 0.08}, "structure": {"about": "In Å, from the slab's nearest atom, with z along the outward normal.", "cell_ang": [[12.857, 0.0, 0.0], [-2.052, 12.692, 0.0], [0.0, 0.0, 25.0]], "adsorbate": ["C 1.45 -2.04 1.09", "O 1.24 -0.85 0.94", "H 2.26 -2.40 1.74", "H 0.82 -2.80 0.60"], "nearest_atoms_of_the_slab": ["H 0.00 0.00 0.00", "H 2.53 0.36 0.19", "O 3.30 -2.78 -0.58", "O -0.50 0.51 -0.67", "H 4.20 -2.55 -0.30", "O 3.24 0.90 -0.15", "O -0.92 -3.94 -1.64", "O 0.23 -1.58 -2.15", "O 1.59 -3.75 -2.34", "Si 0.12 -3.13 -2.58", "Si 3.14 -3.37 -2.09", "Si -0.62 -0.20 -2.12"]}}, "orbital_levels_from_the_vacuum_eV": {"about": "A thin slab's edges differ from a thick crystal's, and may be those of either face. An empty level within 1.2 eV of the vacuum is left out.", "r²SCAN+rVV10": {"clean_slab_over_the_whole_zone": {"highest_filled": -8.31, "lowest_empty": -1.59}, "free_adsorbate": {"highest_filled": -6.51, "lowest_empty": -2.29}, "with_the_adsorbate_on_the_mesh": {"highest_filled": -7.5, "lowest_empty": -2.9, "shares_of_those_on_the_adsorbate": [0.91, 0.92]}}, "HSE06": {"clean_slab_over_the_whole_zone": {"highest_filled": -9.17, "lowest_empty": -1.4}, "free_adsorbate": {"highest_filled": -7.45, "lowest_empty": -1.79}, "with_the_adsorbate_on_the_mesh": {"highest_filled": -8.41, "lowest_empty": -2.35, "shares_of_those_on_the_adsorbate": [0.91, 0.92]}}}, "runs_below": "They are those on the slab with its adsorbate, and any that ran out of memory. The references' had like inputs, and are left out with their warnings. The first steps were stopped after six on purpose, which the DFT code can call a failure.", "run_times": ["search for poses with the learned potential PET-MAD-S 1.6.0 and D3 (116 atoms): 1,023 s on 16 vCPUs (Intel Xeon).", "r²SCAN+rVV10 first steps from several poses in the DFT code, 4 runs (116 atoms): 135 to 260 s each on 8 vCPUs (AMD EPYC).", "r²SCAN+rVV10 relaxation, 5 runs (116 atoms): 29 to 354 s each on 8 vCPUs (AMD EPYC).", "relaxations with a learned potential, and not DFT (116 atoms): 33 s on one shared H100.", "r²SCAN+rVV10 forces at displaced structures, for vibrations, in the DFT code (116 atoms): 870 s on 8 vCPUs (AMD EPYC).", "r²SCAN+rVV10 single point, 3 runs (116 atoms): 113 to 184 s each on 8 vCPUs (AMD EPYC).", "rev-vdW-DF2 and RPBE single points, 2 runs (116 atoms): 29 to 64 s each on 8 vCPUs (AMD EPYC).", "HSE06 single point, 2 runs (116 atoms): 15 to 18 s each on one H200.", "ωB97M-V single point, 2 runs (116 atoms): 25 to 26 s each on one H200."]}